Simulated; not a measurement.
{"formula": "RaNi2F6", "space_group": "P-31m", "property": "refractive index and optical absorption", "method": {"name": "r²SCAN+U by independent particles, moved to HSE06's gap, without excitons, local fields, phonons or spin–orbit coupling", "program": "dft", "known_error": "We have no test on magnets, and in our tests on 54 other crystals with direct gaps over 1.2 eV, it missed the refractive index measured below the gap by 3% on average."}, "notes": ["In a magnet one shift for all transitions is crude, and those within an ion's own shell, which colour many such crystals, are missing.", "The onsets share the error of HSE06's gap. In our tests on 44 magnetic insulators of 3d metals, HSE06 missed the measured gap, mostly an edge of absorption, by 0.7 eV on average, and was usually too wide.", "Coordinates of k are in the reciprocal axes of the conventional cell.", "The remaining notes are on the crystal's structure and ground state.", "Nearly all the compounds of Ra from which the hull is built are copies of like elements' compounds, so a missing competing phase is likelier than usual.", "In our tests on five chlorides and bromides, the gap in r²SCAN with a U was up to 1.5 eV too narrow. We have tested no fluoride, whose gap may be several eV too narrow.", "r²SCAN+U can choose the wrong magnetic order, or give one to a crystal that really has none."], "caution": "The crystal's structure or ground state is in some doubt; see the notes after the results.", "structure": {"cell": {"a": 5.337, "c": 5.768}, "sites": [["Ra", "1a", 0, 0, 0], ["Ni", "2d", "1/3", "2/3", 0.5], ["F", "6k", 0.3797, 0, 0.3044]], "relaxed_in": "r²SCAN+U (U = 2.4 eV on Ni)", "starting_structure": "a guess, made by putting other elements into another crystal's structure, with its cell estimated from like compounds, by learned potentials and a fit to DFT's volumes"}, "values": {"refractive_index_at_long_wavelengths": 1.5, "electronic_permittivity": 2.26, "refractive_index_at_589_nm": 1.51, "birefringence_at_long_wavelengths": 0.0, "birefringence_at_589_nm": 0.0, "abbe_number": 78, "onset_of_direct_absorption_at_1_per_μm_eV": 6.45, "onset_above_band_gap_eV": 0.22, "onset_of_direct_absorption_at_10_per_μm_eV": 8.31, "direct_absorption_at_589_nm_per_μm": 0, "efficiency_of_an_ideal_solar_cell_0.5_μm_thick_by_direct_absorption_percent": 0.0}, "ground_state": {"method": "r²SCAN+U", "program": "dft", "energy_above_hull_meV_per_atom": 35, "magnetic_order": "antiferromagnetic", "kind_of_order_is_decided_in_this_method": false}, "notes_on_the_results": {"notes": ["Every transition is moved up by 1.08 eV, which makes the least direct gap 6.39 eV, as in HSE06. The band gap in HSE06 is 6.23 eV, and without phonons nothing is absorbed between the two.", "The transition across r²SCAN+U's least direct gap, at a point near k = (0.33, 0.33, 0.26), is forbidden or nearly so: its Kane energy 2|p|²/m is under 0.01 eV. The first transition at that point whose mean Kane energy is 1 eV or more lies 2.69 eV higher.", "The polarisations' onsets lie close together: their spread, from where one reaches 1 per μm to where all do, is 0.02 eV.", "Up to 13 eV, the mean ε₂, smoothed by 0.1 eV, has 5 peaks, of which the lowest in energy and the most prominent are 0.19 at 7.0 eV, 1.8 at 8.6 eV, 1.5 at 10.3 eV and 1.5 at 11.3 eV.", "The remaining notes are on the crystal's structure and ground state.", "The magnetic order is undecided, since the lowest states are too close to rank with confidence.", "The gap depends on the order: in r²SCAN+U and on the same k-points, another state, with a net moment of 4.0 μB per formula unit, has a gap that is 0.28 eV narrower."]}, "run_times": {"this_property": ["HSE06 single point with band energies (9 atoms, 4×4×4 k-mesh, bands at 3 k-points, spin-polarised): 89 s on 16 vCPUs (Intel Xeon).", "r²SCAN+U single point with independent-particle optics, 2 runs (9 atoms, 7×7×7 k-mesh, spin-polarised): 1.8 min (1 k-point for the optics, 34 empty bands) and 16 min (45 empty bands, k·p interpolation between the k-points) on 4 vCPUs (Intel Xeon).", "Together these used 95 vCPU-minutes."]}}